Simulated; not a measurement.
{"material": "amorphous Al₅₉Li₃₄Si₇ oxide", "family": "silicate glasses and oxynitrides", "design": {"base": "Al", "second": "Si", "second_percent": 7, "third": "Li", "third_percent": 34, "fourth": null, "fourth_percent": 0, "nitrogen": 0}, "nominal_atomic_percent": {"Al": 26.88, "Li": 15.49, "O": 54.44, "Si": 3.19}, "method": "One cell of this glass, which learned potentials quenched from the melt and DFT then relaxed. One cell's values scatter about the glass's. Springs kept the hot anions from pairing. So fast a quench leaves more disorder than a real glass has, and the composition may really crystallise or unmix. VASP then calculated the cells in r²SCAN+rVV10 at one k-point, without spin. A cell counts as relaxed if no force is over 0.15 eV/Å. A learned potential proposes how the ions follow a strain or a field, and directions in which it slides are pinned. That can leave one cell's modulus a fifth too high. The moduli are Voigt's averages, an upper bound. Neighbours are counted within 1.32 times the cation's usual distance to its three nearest anions, and their means are over the cations. The mean bond length averages each kind of bond's median. The formation energy is from the elements' crystals and molecules, whose runs had their own cutoff and k-meshes, with no correction. The electrons' responses are plain r²SCAN's. The spectrum is of independent electrons on a finer mesh, with the empty bands raised by HSE06's shift. Tauc's line is fitted where α is 30,000 to 200,000 per cm, and no gap is given where it ends well below the cells' lowest transitions. The index is at 633 nm, from ε∞ in a finite field, with that spectrum's dispersion.", "check_against_measurements": {"summary": "Against measurements on dense films and bulk glasses of oxides and oxynitrides, this method's mean error, and its root-mean-square error in a change, were: density 1% low and 5% (45 cases); Young's modulus 18% low and 21% (29 cases); index 1% high and 3% (34 cases); dielectric constant κ 3% low and 37% (76 cases); Tauc gap 13% low and 23% (31 cases, and 1 with no value). Over amorphous materials of all sorts, they were 1% high and 2% for 50 bond lengths, and 1% high and 13% for 53 coordination numbers. No formation energy or thermal conductivity was compared.", "properties": {"density": {"bar": "met", "least_change_taken_as_resolved": "12%"}, "Young's modulus": {"bar": "missed, with an error in a change of 21% (23% among films), against a bar of 11% and 64% for predicting no change", "least_change_taken_as_resolved": "26%"}, "refractive index": {"bar": "missed, with an error in a change of 4.1% among films, against a bar of 3.5% and 19% for predicting no change", "least_change_taken_as_resolved": "7%"}, "dielectric constant κ": {"bar": "missed, with an error in a change of 37% (45% among films), against a bar of 15% and 90% for predicting no change", "least_change_taken_as_resolved": "45%"}, "Tauc gap": {"bar": "missed, with an error in a change of 23%, against a bar of 9% and 39% for predicting no change", "least_change_taken_as_resolved": "26%"}, "mean bond length": {"bar": "missed, with an error in a change of 2.7% among films, against a bar of 2% and 22% for predicting no change", "least_change_taken_as_resolved": "4%"}, "mean coordination number": {"bar": "missed, with an error in a change of 13% (15% among films), against a bar of 10% and 69% for predicting no change", "least_change_taken_as_resolved": "17%"}}}, "atoms_in_the_cell": {"Al": 26, "Li": 16, "O": 53, "Si": 3}, "density_g_per_cm3": 2.532, "youngs_modulus_gpa": 97.051, "mean_coordination": 3.978, "mean_bond_length_angstrom": 1.83, "formation_energy_ev_per_atom": -2.985, "static_dielectric_constant": 7.833, "refractive_index": 1.59, "tauc_gap_ev": 5.63, "bulk_modulus_gpa": 65.808, "shear_modulus_gpa": 38.69, "electronic_dielectric_constant": 2.491, "hse06_gap_between_levels_at_gamma_ev": 5.66, "failures": [], "structure_from_the_learned_potential": {"cubic_cell_side_angstrom": 10.459, "positions_angstrom": {"Al": [[5.051, 3.617, 4.616], [0.68, 6.916, 0.529], [3.354, 8.481, 0.068], [5.047, 7.271, 5.505], [0.2, 4.06, 10.095], [4.66, 3.689, 9.166], [6.756, 0.976, 1.146], [7.644, 8.319, 6.669], [7.841, 3.071, 8.227], [9.286, 0.489, 2.852], [8.598, 0.836, 6.262], [2.411, 5.23, 3.961], [3.128, 5.442, 0.706], [2.958, 2.121, 3.771], [5.579, 0.569, 5.044], [8.181, 3.889, 0.678], [4.407, 10.33, 2.494], [1.635, 0.953, 1.694], [10.298, 8.93, 5.275], [7.785, 10.269, 8.859], [4.158, 7.355, 2.747], [10.069, 6.308, 3.631], [7.004, 5.493, 2.956], [2.147, 1.784, 9.075], [0.105, 3.324, 2.827], [4.922, 9.339, 7.696]], "Li": [[4.65, 0.708, 9.959], [0.245, 8.871, 2.453], [7.964, 4.559, 5.271], [0.423, 9.957, 10.353], [3.165, 9.359, 4.97], [7.508, 2.331, 3.544], [8.625, 6.868, 0.948], [3.779, 1.698, 6.971], [8.588, 5.402, 8.031], [2.01, 9.287, 7.971], [1.325, 6.779, 6.405], [4.148, 6.734, 8.544], [10.329, 3.175, 7.083], [5.688, 5.904, 0.701], [5.215, 3.001, 1.589], [7.181, 9.212, 3.71]], "O": [[3.718, 7.621, 4.4], [8.154, 1.31, 7.945], [1.428, 5.326, 0.158], [8.574, 7.194, 7.638], [2.489, 5.315, 5.8], [6.712, 0.294, 10.053], [7.662, 0.144, 2.346], [4.394, 3.29, 6.257], [9.915, 3.798, 1.248], [9.586, 9.535, 3.826], [6.685, 7.868, 5.336], [0.673, 4.829, 3.654], [8.91, 3.956, 9.491], [9.785, 6.826, 9.85], [2.194, 1.87, 5.326], [5.068, 5.497, 5.626], [4.776, 1.873, 4.135], [5.005, 1.063, 1.399], [5.334, 9.779, 3.845], [0.984, 3.079, 8.93], [3.886, 4.985, 8.141], [2.882, 6.105, 2.383], [4.641, 0.099, 6.459], [2.019, 0.808, 0.033], [5.688, 6.579, 2.606], [3.936, 9.427, 9.166], [0.258, 7.275, 4.928], [7.244, 1.08, 5.215], [8.445, 5.817, 3.866], [3.946, 6.815, 10.395], [3.835, 2.183, 8.891], [0.091, 0.159, 1.671], [3.514, 3.886, 3.708], [10.258, 7.064, 2.034], [1.843, 0.74, 7.678], [9.422, 2.161, 3.421], [6.709, 9.259, 7.848], [9.254, 9.322, 9.211], [10.226, 1.475, 6.165], [7.5, 5.396, 1.22], [1.605, 8.354, 0.242], [4.421, 7.791, 7.064], [0.687, 7.951, 7.798], [6.356, 3.595, 8.903], [4.337, 4.23, 0.397], [1.349, 9.797, 5.608], [4.015, 8.795, 1.686], [7.179, 2.655, 1.289], [2.797, 0.43, 2.96], [1.639, 2.535, 2.489], [8.937, 9.505, 6.337], [6.538, 4.007, 3.807], [8.555, 3.904, 6.884]], "Si": [[9.75, 7.879, 8.573], [3.872, 4.796, 6.539], [1.266, 0.872, 6.16]]}}, "structure_relaxed_by_dft": {"cubic_cell_side_angstrom": 10.459, "positions_angstrom": {"Al": [[5.046, 3.62, 4.61], [0.674, 6.91, 0.531], [3.341, 8.489, 0.071], [5.037, 7.274, 5.491], [0.205, 4.053, 10.108], [4.675, 3.695, 9.173], [6.753, 0.964, 1.159], [7.648, 8.321, 6.655], [7.847, 3.066, 8.227], [9.282, 0.492, 2.855], [8.6, 0.839, 6.266], [2.418, 5.262, 3.968], [3.123, 5.439, 0.702], [2.952, 2.137, 3.767], [5.572, 0.578, 5.05], [8.18, 3.884, 0.674], [4.389, 10.335, 2.501], [1.625, 0.957, 1.693], [10.314, 8.932, 5.268], [7.782, 10.26, 8.861], [4.147, 7.352, 2.732], [10.07, 6.309, 3.634], [7.0, 5.5, 2.95], [2.164, 1.78, 9.087], [0.109, 3.334, 2.835], [4.926, 9.34, 7.695]], "Li": [[4.657, 0.704, 9.963], [0.263, 8.879, 2.409], [7.962, 4.563, 5.267], [0.427, 9.967, 10.336], [3.172, 9.364, 4.92], [7.505, 2.324, 3.541], [8.616, 6.864, 0.954], [3.788, 1.701, 6.991], [8.593, 5.398, 8.039], [2.027, 9.281, 7.914], [1.332, 6.769, 6.414], [4.113, 6.755, 8.544], [10.347, 3.184, 7.099], [5.689, 5.923, 0.681], [5.224, 3.008, 1.599], [7.13, 9.165, 3.701]], "O": [[3.685, 7.573, 4.39], [8.145, 1.302, 7.951], [1.425, 5.323, 0.15], [8.571, 7.195, 7.629], [2.49, 5.306, 5.813], [6.714, 0.255, 10.075], [7.643, 0.148, 2.386], [4.411, 3.291, 6.26], [9.912, 3.805, 1.257], [9.636, 9.544, 3.812], [6.677, 7.873, 5.326], [0.68, 4.838, 3.656], [8.922, 3.935, 9.491], [9.779, 6.821, 9.85], [2.189, 1.881, 5.318], [5.071, 5.5, 5.625], [4.768, 1.875, 4.133], [5.003, 1.06, 1.408], [5.279, 9.771, 3.873], [0.993, 3.068, 8.949], [3.901, 4.985, 8.15], [2.874, 6.104, 2.37], [4.649, 0.109, 6.473], [2.044, 0.794, 0.039], [5.692, 6.599, 2.605], [3.942, 9.42, 9.165], [0.262, 7.271, 4.934], [7.237, 1.082, 5.228], [8.444, 5.816, 3.859], [3.936, 6.821, 10.402], [3.851, 2.188, 8.904], [0.067, 0.189, 1.642], [3.508, 3.902, 3.716], [10.255, 7.061, 2.036], [1.873, 0.756, 7.676], [9.431, 2.163, 3.43], [6.711, 9.25, 7.843], [9.26, 9.325, 9.197], [10.228, 1.467, 6.187], [7.49, 5.387, 1.216], [1.593, 8.355, 0.259], [4.409, 7.801, 7.048], [0.697, 7.939, 7.801], [6.37, 3.6, 8.915], [4.34, 4.232, 0.401], [1.364, 9.793, 5.626], [4.001, 8.801, 1.69], [7.189, 2.64, 1.288], [2.782, 0.436, 2.967], [1.641, 2.546, 2.48], [8.941, 9.505, 6.317], [6.528, 4.01, 3.794], [8.56, 3.892, 6.878]], "Si": [[9.752, 7.872, 8.57], [3.879, 4.796, 6.546], [1.275, 0.878, 6.163]]}}, "run_times": ["melt and quench on the learned potential PET-MAD-S 1.6 (with VASP's single points, to correct its pressure), 6 runs (98 to 101 atoms): 4,199 to 7,770 s each on 4 vCPUs (AMD EPYC).", "r²SCAN+rVV10 relaxation in VASP, 6 runs (98 to 101 atoms): 172 to 438 s each on 16 vCPUs (AMD EPYC, Intel Xeon).", "r²SCAN response to a field in VASP, 4 runs (98 to 99 atoms): 347 to 918 s each on 16 vCPUs (AMD EPYC, Intel Xeon).", "r²SCAN+rVV10 force constants in VASP, 4 runs (98 to 99 atoms): 455 to 827 s each on 16 vCPUs (AMD EPYC).", "r²SCAN+rVV10 elastic constants in VASP, 6 runs (98 to 101 atoms): 739 to 872 s each on 16 vCPUs (AMD EPYC, Intel Xeon).", "HSE06 levels in VASP, 4 runs (98 to 99 atoms): 92 to 183 s each on 16 vCPUs (AMD EPYC, Intel Xeon).", "r²SCAN optical spectrum in VASP, 4 runs (98 to 99 atoms): 308 to 468 s each on 16 vCPUs (AMD EPYC, Intel Xeon)."]}